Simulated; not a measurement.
{"material": "amorphous SiO₂/largely crystalline HfO₂ with an oxide layer of 50% Al and 50% Ra", "family": "dipole layers between amorphous silica and largely crystalline hafnia", "design": {"dopant": "Ra", "codopant": "Al", "share": 50}, "added_cations_1e14_per_cm2": {"Al": 3.63, "Ra": 3.63}, "method": "Learned potentials made this structure. NEP89 quenched the two films, and PET-MAD relaxed them, and then, with every mass set to 25 u, melted the middle of the stack at 5000 K, held it at 3200 K for 4.5 ps, cooled it to 1400 K in 9 ps and then to 100 K, and relaxed it. r²SCAN at 500 eV (PAW, Γ point, dipole correction) then relaxed it for up to 12 steps, towards 0.12 eV/Å. Atoms tagged 0 stayed where the potentials put them, and those tagged 2 moved as one body. The undoped stacks' and crystalline oxides' values were calculated beforehand in the DFT code, with the same PAW files. A threshold shift is the vacuum step of a blank, which is the same stack with a layer of HfO₂, less this stack's.", "check_against_measurements": "This method missed its check: for six elements, differences between mean shifts were 0.32 V off, where 0.25 was allowed and predicting no change gives 0.44. That supports a large change's direction, and not its size. The other quantities are unchecked. Measured with Al alone, in other stacks: +40 mV for each 10¹⁴/cm² (Suarez-Segovia et al., IEEE Electron Device Letters), and +0.12 V for 0.56 nm of its oxide (Zheng et al., IEEE Transactions on Electron Devices, 2022). No measured shift was compared for Ra.", "limits": "There is no silicon channel, gate metal or fixed charge, and the layer was put at the interface by hand. The potentials have no explicit long-range electrostatics. PET-MAD's energies favour large dipoles more than r²SCAN's do, so it probably exaggerates differences between layers. The slab's free faces can set its gap. The melt's height is fixed by an assumed volume for each oxide, which the added thickness mostly repeats.", "note": "This is one small glass. Its step scatters from glass to glass by 0.6 to 1.2 V, depending on the layer, so only the mean of many is a prediction. A state's shares are as the DFT code divides it among the atoms, and another division would give other shares.", "zero_of_the_shifts": "The blank only adds HfO₂ to HfO₂, which should shift nothing, yet its vacuum step lies 0.26 ± 0.05 V from that of the stack with no layer, for an unknown cause. So the zero of these shifts is unsure by about that much, and those from the blank were mostly more negative than the measured ones.", "threshold_shift_of_all_cells_V": {"mean": -0.494, "standard_error": 0.077, "cells": 127, "mean_from_the_stack_with_no_layer": -0.227}, "r2SCAN": {"vacuum_step_hafnia_less_silica_eV": -0.716, "slab_gap_eV": 3.764, "highest_filled_state_shares": {"O": 0.93, "Si": 0.0, "Hf": 0.04, "Al": 0.0, "Ra": 0.02}, "lowest_empty_state_shares": {"O": 0.66, "Si": 0.1, "Hf": 0.04, "Al": 0.05, "Ra": 0.14}, "threshold_shift_V": -0.945, "largest_force_left_eV_per_angstrom": 0.108, "dopants": {"Al": {"effective_coordination_number": 3.92, "oxygen_bond_angstrom": 1.767, "share_of_its_oxygens_on_Si": 0.5, "share_of_its_oxygens_on_Hf": 0.43}, "Ra": {"effective_coordination_number": 4.71, "oxygen_bond_angstrom": 2.742, "share_of_its_oxygens_on_Si": 0.44, "share_of_its_oxygens_on_Hf": 0.56}}, "Si_O_Si_bridges": 43, "oxygens_on_one_Si": 10, "O_O_bonds": 0}, "structure_from_the_learned_potentials": {"cell_angstrom": [10.5, 10.5, 29.0], "elements": "O O O O O O Si O O O O Si O Si O O O O O O Si Si O O O Si O O Si Si O O Si O O O Si Si O O O Si O Si O Si O O O O O Si Si Si O O Si Si O Si O Si O Si O O O Si O O O Si O Hf Hf O O Hf O Hf Hf O O Hf O O Hf O O O O O Hf Hf Hf O O O O O O Hf O Hf O O O Hf O Hf O Hf Hf Hf O O Hf O O O O O O Hf O O O O O O O O Hf O O O Hf Hf O O Hf Hf O O Al O O Ra O O O O Ra O Ra O Al O Al Ra O Al", "tags": "011100101001001010101011100101000010110010110100011001110010010011011101122211221122222221111111222122221222111221111121211112221121122121222111111111111111111111", "positions_angstrom": [[5.513, 0.102, 5.437], [9.549, 0.746, 9.722], [2.64, 10.152, 10.777], [6.472, 7.094, 10.106], [1.048, 9.253, 6.2], [4.401, 6.578, 8.325], [4.332, 3.576, 9.578], [0.268, 1.223, 5.395], [9.379, 2.739, 12.755], [9.171, 1.807, 7.382], [7.974, 6.078, 5.267], [5.239, 1.517, 11.839], [6.774, 4.021, 6.246], [9.333, 6.546, 8.009], [8.348, 0.391, 11.951], [2.059, 8.61, 8.514], [8.38, 8.94, 10.159], [5.366, 3.629, 8.327], [9.182, 6.583, 9.649], [2.837, 3.448, 8.887], [5.183, 7.615, 9.27], [8.251, 4.642, 6.046], [4.255, 4.818, 10.703], [3.794, 1.294, 12.682], [6.557, 2.099, 12.636], [6.03, 10.327, 8.451], [4.247, 4.987, 6.283], [6.79, 0.425, 9.779], [10.263, 1.562, 8.534], [2.419, 8.662, 10.079], [8.074, 7.434, 7.454], [4.642, 2.486, 6.028], [9.298, 1.867, 5.762], [9.106, 3.44, 5.324], [10.267, 5.262, 12.154], [2.879, 0.58, 5.936], [8.144, 1.639, 12.966], [2.654, 3.748, 14.438], [4.71, 0.629, 7.91], [7.489, 8.835, 5.34], [1.072, 3.825, 13.886], [4.408, 0.924, 6.32], [3.977, 8.085, 10.288], [0.195, 3.748, 12.456], [7.22, 0.104, 7.397], [3.8, 5.279, 12.183], [5.75, 8.758, 8.214], [9.016, 5.047, 7.435], [2.831, 7.26, 6.38], [1.259, 3.234, 11.315], [3.698, 3.999, 13.19], [1.318, 0.357, 6.316], [1.547, 7.996, 7.106], [1.431, 3.775, 9.724], [4.585, 6.489, 12.955], [1.281, 5.357, 9.748], [7.268, 7.373, 6.021], [4.265, 6.544, 6.703], [2.335, 6.082, 12.289], [5.257, 3.793, 6.715], [1.049, 0.831, 7.853], [8.051, 7.396, 10.571], [5.643, 7.14, 6.061], [7.098, 10.354, 5.785], [4.874, 2.361, 10.528], [1.259, 7.942, 10.926], [0.276, 7.023, 7.389], [8.27, 0.009, 10.358], [8.182, 7.196, 12.128], [0.224, 3.017, 9.012], [8.124, 0.929, 5.123], [3.641, 10.254, 12.051], [2.208, 1.975, 20.159], [0.47, 1.9, 23.446], [0.471, 7.155, 23.444], [5.723, 3.054, 23.868], [0.569, 2.13, 18.144], [7.85, 0.091, 16.338], [9.224, 8.305, 23.869], [9.221, 9.74, 22.34], [0.438, 0.838, 19.761], [0.562, 9.896, 18.279], [2.215, 8.303, 23.87], [7.47, 7.157, 23.449], [7.47, 0.651, 21.86], [3.97, 0.651, 21.857], [2.221, 4.489, 22.347], [5.721, 8.304, 23.877], [9.221, 5.863, 23.818], [4.156, 4.277, 18.418], [5.776, 1.992, 19.334], [3.186, 6.824, 17.82], [5.795, 8.292, 17.665], [2.164, 8.562, 18.589], [7.457, 0.742, 19.684], [2.207, 7.253, 20.08], [7.474, 3.377, 22.053], [3.97, 5.902, 21.862], [0.474, 5.894, 21.865], [9.209, 9.943, 20.118], [0.472, 3.368, 22.055], [3.97, 7.153, 23.449], [5.718, 0.613, 23.814], [2.219, 9.738, 22.339], [7.719, 7.233, 17.915], [0.47, 8.618, 22.046], [2.223, 5.861, 23.819], [5.722, 4.494, 22.343], [3.423, 1.681, 17.972], [3.991, 0.607, 19.664], [6.093, 9.793, 15.993], [5.72, 9.742, 22.345], [9.224, 4.492, 22.346], [7.514, 6.046, 19.636], [5.586, 7.139, 19.344], [9.21, 7.232, 19.975], [2.255, 3.266, 18.684], [5.727, 10.134, 20.254], [2.218, 3.05, 23.875], [7.378, 9.725, 18.248], [3.971, 3.376, 22.058], [2.726, 2.28, 15.06], [2.245, 4.712, 20.204], [3.9, 5.996, 19.695], [4.042, 9.443, 18.218], [9.219, 0.61, 23.813], [3.971, 8.625, 22.06], [0.47, 0.644, 21.861], [5.729, 4.832, 20.304], [9.172, 1.962, 19.875], [7.469, 5.903, 21.865], [9.213, 4.74, 20.068], [9.272, 8.626, 18.47], [9.221, 3.052, 23.872], [5.719, 5.862, 23.817], [3.396, 9.079, 13.098], [7.471, 1.907, 23.442], [0.439, 6.035, 19.747], [7.47, 8.625, 22.058], [2.219, 0.608, 23.811], [3.97, 1.903, 23.443], [9.254, 3.375, 18.273], [2.283, 9.94, 20.158], [0.431, 7.376, 18.084], [0.846, 6.26, 11.151], [5.27, 10.346, 11.653], [7.295, 4.332, 18.351], [4.956, 1.811, 15.989], [9.22, 9.24, 16.366], [5.213, 7.13, 16.139], [8.017, 1.616, 17.627], [0.601, 4.639, 18.269], [0.388, 1.416, 15.645], [9.568, 3.606, 16.341], [10.364, 5.971, 15.703], [8.161, 1.078, 14.492], [3.034, 7.408, 13.379], [3.034, 4.781, 15.635], [3.572, 6.438, 16.132], [6.449, 8.252, 13.613], [2.492, 7.265, 15.0], [5.758, 3.694, 18.984]]}, "structure_after_r2SCAN": {"cell_angstrom": [10.5, 10.5, 29.0], "elements": "O O O O O O Si O O O O Si O Si O O O O O O Si Si O O O Si O O Si Si O O Si O O O Si Si O O O Si O Si O Si O O O O O Si Si Si O O Si Si O Si O Si O Si O O O Si O O O Si O Hf Hf O O Hf O Hf Hf O O Hf O O Hf O O O O O Hf Hf Hf O O O O O O Hf O Hf O O O Hf O Hf O Hf Hf Hf O O Hf O O O O O O Hf O O O O O O O O Hf O O O Hf Hf O O Hf Hf O O Al O O Ra O O O O Ra O Ra O Al O Al Ra O Al", "tags": "011100101001001010101011100101000010110010110100011001110010010011011101122211221122222221111111222122221222111221111121211112221121122121222111111111111111111111", "positions_angstrom": [[5.513, 0.102, 5.437], [9.565, 0.764, 9.73], [2.602, 10.126, 10.767], [6.471, 7.112, 10.11], [1.048, 9.253, 6.2], [4.401, 6.578, 8.325], [4.325, 3.553, 9.563], [0.268, 1.223, 5.395], [9.333, 2.655, 12.573], [9.171, 1.807, 7.382], [7.974, 6.078, 5.267], [5.256, 1.428, 11.726], [6.774, 4.021, 6.246], [9.333, 6.546, 8.009], [8.326, 0.267, 11.897], [2.059, 8.61, 8.514], [8.391, 8.933, 9.966], [5.366, 3.629, 8.327], [9.186, 6.561, 9.634], [2.837, 3.448, 8.887], [5.176, 7.618, 9.276], [8.251, 4.642, 6.046], [4.287, 4.798, 10.652], [3.87, 1.199, 12.648], [6.562, 2.047, 12.494], [6.03, 10.327, 8.451], [4.247, 4.987, 6.283], [6.805, 0.46, 9.752], [10.263, 1.562, 8.534], [2.388, 8.636, 10.084], [8.074, 7.434, 7.454], [4.642, 2.486, 6.028], [9.298, 1.867, 5.762], [9.106, 3.44, 5.324], [10.215, 5.189, 12.069], [2.879, 0.58, 5.936], [8.125, 1.565, 12.849], [2.568, 3.607, 14.289], [4.71, 0.629, 7.91], [7.489, 8.835, 5.34], [0.99, 3.679, 13.769], [4.408, 0.924, 6.32], [3.95, 8.063, 10.276], [0.141, 3.671, 12.352], [7.22, 0.104, 7.397], [3.743, 5.198, 12.121], [5.75, 8.758, 8.214], [9.016, 5.047, 7.435], [2.831, 7.26, 6.38], [1.235, 3.192, 11.223], [3.601, 3.864, 13.031], [1.318, 0.357, 6.316], [1.547, 7.996, 7.106], [1.417, 3.776, 9.668], [4.518, 6.375, 12.927], [1.245, 5.354, 9.678], [7.268, 7.373, 6.021], [4.265, 6.544, 6.703], [2.286, 6.015, 12.184], [5.257, 3.793, 6.715], [1.049, 0.831, 7.853], [8.065, 7.428, 10.517], [5.643, 7.14, 6.061], [7.098, 10.354, 5.785], [4.818, 2.292, 10.457], [1.215, 7.912, 10.908], [0.276, 7.023, 7.389], [8.28, -0.02, 10.298], [8.278, 7.286, 12.059], [0.213, 3.04, 8.929], [8.124, 0.929, 5.123], [3.658, 10.183, 12.002], [2.194, 1.804, 19.846], [0.455, 1.723, 23.125], [0.455, 6.978, 23.123], [5.708, 2.876, 23.547], [0.552, 1.941, 17.836], [7.806, -0.062, 16.11], [9.209, 8.128, 23.548], [9.206, 9.563, 22.019], [0.425, 0.656, 19.444], [0.546, 9.718, 17.949], [2.2, 8.126, 23.549], [7.455, 6.98, 23.128], [7.454, 0.474, 21.539], [3.954, 0.474, 21.536], [2.205, 4.312, 22.026], [5.706, 8.127, 23.556], [9.206, 5.686, 23.497], [4.165, 4.092, 18.086], [5.764, 1.82, 19.074], [3.175, 6.643, 17.594], [5.755, 8.167, 17.418], [2.134, 8.376, 18.323], [7.45, 0.568, 19.392], [2.18, 7.075, 19.814], [7.458, 3.2, 21.732], [3.955, 5.725, 21.541], [0.458, 5.717, 21.544], [9.209, 9.753, 19.804], [0.457, 3.191, 21.734], [3.954, 6.976, 23.128], [5.702, 0.436, 23.493], [2.204, 9.561, 22.018], [7.699, 7.042, 17.589], [0.455, 8.441, 21.725], [2.208, 5.684, 23.498], [5.707, 4.317, 22.022], [3.452, 1.501, 17.681], [3.979, 0.433, 19.339], [6.03, 9.707, 15.776], [5.705, 9.564, 22.024], [9.209, 4.314, 22.025], [7.49, 5.869, 19.305], [5.582, 6.964, 19.065], [9.185, 7.043, 19.657], [2.248, 3.061, 18.35], [5.713, 9.941, 19.935], [2.203, 2.873, 23.554], [7.369, 9.522, 17.986], [3.956, 3.199, 21.737], [2.696, 2.168, 14.934], [2.234, 4.523, 19.867], [3.885, 5.807, 19.389], [4.006, 9.244, 17.954], [9.204, 0.433, 23.492], [3.956, 8.448, 21.739], [0.454, 0.467, 21.54], [5.707, 4.649, 19.994], [9.17, 1.777, 19.604], [7.454, 5.726, 21.544], [9.202, 4.559, 19.75], [9.258, 8.43, 18.157], [9.206, 2.876, 23.552], [5.703, 5.686, 23.496], [3.405, 8.999, 13.03], [7.456, 1.73, 23.121], [0.429, 5.837, 19.42], [7.454, 8.448, 21.737], [2.204, 0.431, 23.49], [3.954, 1.726, 23.122], [9.24, 3.179, 17.966], [2.247, 9.773, 19.852], [0.424, 7.19, 17.796], [0.78, 6.223, 11.093], [5.264, 10.252, 11.516], [7.269, 4.15, 18.055], [5.052, 1.911, 15.729], [9.162, 9.072, 16.055], [5.168, 7.007, 15.892], [7.972, 1.434, 17.408], [0.575, 4.46, 17.937], [0.43, 1.07, 15.413], [9.454, 3.386, 16.049], [10.355, 5.767, 15.486], [8.118, 1.024, 14.362], [2.991, 7.331, 13.28], [2.935, 4.702, 15.424], [3.526, 6.324, 15.908], [6.38, 8.132, 13.527], [2.402, 7.22, 14.878], [5.743, 3.509, 18.69]]}, "run_times": ["melt and quench of 2 cells with the learned potential PET-MAD, 64 runs (162 atoms): 1,942 to 4,843 s each on 4 vCPUs (AMD EPYC, Intel Xeon).", "r²SCAN relaxation, 128 runs (162 atoms): 213 to 3,487 s each on 16 vCPUs (AMD EPYC, Intel Xeon).", "HSE06 single point, 4 runs (162 atoms): 489 to 642 s each on 16 vCPUs (AMD EPYC)."]}